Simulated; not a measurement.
{"formula": "ScV2Ga4", "space_group": "I4/mmm", "property": "electric field gradients and quadrupole couplings", "method": {"name": "r²SCAN", "program": "dft", "known_error": "In our tests on 74 crystals, none a known magnet or with a U, 83 quadrupole couplings lay typically 10% from the measured ones, but small ones can be far off, and in four salts with nearly degenerate d orbitals Fe's Mössbauer splittings were mostly 1.6 to 3 times too large."}, "notes": ["The gradients are for atoms at rest. Vzz is the tensor's principal value of largest size. A coupling is the size of eQVzz/h, for the isotope's tabulated quadrupole moment Q (Stone, IAEA, INDC(NDS)-0833, 2021).", "The gradients are those of the magnetic state, whose order, uneven filling of the orbitals or slight distortion can give a site a gradient or an asymmetry that the structure's symmetry forbids. Where it makes a site's atoms differ, the largest is given. An NQR line leaves out the hyperfine field of that order, which would split it."], "caution": "Some of these results are doubtful; see the notes after them.", "structure": {"cell": {"a": 6.468, "c": 5.24}, "sites": [["Sc", "2a", 0, 0, 0], ["V", "4d", 0, 0.5, 0.25], ["Ga", "8h", 0.3011, 0.3011, 0]], "relaxed_in": "r²SCAN", "starting_structure": "a calculated one from the Materials Project"}, "values": {"sites": {"Sc": {"Vzz_1e21_V_per_m2": 3.08, "asymmetry": 0.0, "isotope": "45Sc", "quadrupole_coupling_size_MHz": 16.4, "highest_NQR_line_MHz": 3.51}, "V": {"Vzz_1e21_V_per_m2": -4.82, "asymmetry": 0.0, "isotope": "51V", "quadrupole_coupling_size_MHz": 6.07, "highest_NQR_line_MHz": 1.3}, "Ga": {"Vzz_1e21_V_per_m2": -7.04, "asymmetry": 0.05, "Vzz_axis": "at right angles to c", "isotope": "69Ga", "quadrupole_coupling_size_MHz": 29.1, "highest_NQR_line_MHz": 14.6}}}, "ground_state": {"method": "r²SCAN", "program": "dft", "energy_above_hull_meV_per_atom": 0, "magnetic_order": "antiferromagnetic"}, "notes_on_the_results": {"notes": ["By Löwdin's projections, Ga's p orbital along the axis of Vzz holds 0.90 electrons, and the two across it 0.78 each on average. These counts move charge from anions to cations, so they compare only between sites with like neighbours, and to about 0.03 electron. So small an imbalance says little about the gradient.", "At Sc and V, a coarser mesh of k-points may change the gradient by up to a quarter, or by 0.04 × 10²¹ V/m² where it is small.", "The remaining notes are on the crystal's structure and ground state.", "Only some starts reach its moments, and DFT often gives such a metal moments that the real one lacks, so this one's may not be real."]}, "run_times": {"this_property": ["r²SCAN single point with electric field gradients, 2 runs (14 atoms, spin-polarised): 9 s (384 k-points) and 13 s (800 k-points) on 16 vCPUs (AMD EPYC).", "r²SCAN single point (14 atoms, 384 k-points, spin-polarised): 31 s on 16 vCPUs (AMD EPYC).", "Together these used 14 vCPU-minutes."]}}